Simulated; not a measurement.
{"formula": "HfTi4Bi4", "space_group": "I4/m", "property": "electric field gradients and quadrupole couplings", "method": {"name": "r²SCAN", "program": "dft", "known_error": "In our tests on 74 crystals, none a known magnet or with a U, 83 quadrupole couplings lay typically 10% from the measured ones, but small ones can be far off, and in four salts with nearly degenerate d orbitals Fe's Mössbauer splittings were mostly 1.6 to 3 times too large."}, "notes": ["The gradients are for atoms at rest. Vzz is the tensor's principal value of largest size. A coupling is the size of eQVzz/h, for the isotope's tabulated quadrupole moment Q (Stone, IAEA, INDC(NDS)-0833, 2021, and for Bi arXiv:2503.19488). The gradients are calculated with harder PAW data than usual, which can change the gradients at elements other than Bi by about a tenth.", "Spin–orbit coupling is left out, which can move the gradients at and beside Hf and Bi. In our tests it moved some heavy elements' by next to nothing, and Bi's in Bi₂Se₃ by over half.", "The gradients are those of the magnetic state, whose order, uneven filling of the orbitals or slight distortion can give a site a gradient or an asymmetry that the structure's symmetry forbids. Where it makes a site's atoms differ, the largest is given. An NQR line leaves out the hyperfine field of that order, which would split it.", "The remaining notes are on the crystal's structure and ground state.", "r²SCAN can give a metal moments that are too large, or that the real one lacks, and can choose the wrong order."], "caution": "Some of these results are doubtful; see the notes after them.", "values": {"sites": {"Hf": {"Vzz_1e21_V_per_m2": -13.3, "asymmetry": 0.0, "isotope": "177Hf", "quadrupole_coupling_size_MHz": 1080, "highest_NQR_line_MHz": 231}, "Ti": {"Vzz_1e21_V_per_m2": -1.85, "asymmetry": 0.14, "isotope": "49Ti", "quadrupole_coupling_size_MHz": 11.0, "highest_NQR_line_MHz": 2.36}, "Bi": {"Vzz_1e21_V_per_m2": -26.1, "asymmetry": 0.07, "Vzz_axis": "at right angles to c (towards a neighbouring Ti)", "isotope": "209Bi", "quadrupole_coupling_size_MHz": 266, "highest_NQR_line_MHz": 44.3}}}, "structure": {"cell": {"a": 10.719, "c": 3.816}, "sites": [["Hf", "2a", 0, 0, 0], ["Ti", "8h", 0.3118, 0.381, 0], ["Bi", "8h", 0.0614, 0.283, 0]], "relaxed_in": "r²SCAN", "starting_structure": "a calculated one, made by putting other elements into a structure from the Materials Project or the Crystallography Open Database and relaxing it with the learned potential PET-OMat"}, "ground_state": {"method": "r²SCAN", "program": "dft", "energy_above_hull_meV_per_atom": 4, "magnetic_order": "ferromagnetic"}, "notes_on_the_results": {"notes": ["Among the atoms of Bi, Vzz lies along 2 different directions.", "By Löwdin's projections, Bi's p orbital along the axis of Vzz holds 1.32 electrons, and the two across it 1.19 each on average. These counts move charge from anions to cations, so they compare only between sites with like neighbours, and to about 0.03 electron. In our tests an imbalance of under 0.2 electron followed the gradient poorly.", "At Hf and Ti, a coarser mesh of k-points may change the gradient by up to a quarter, or by 0.04 × 10²¹ V/m² where it is small."]}, "run_times": {"this_property": ["r²SCAN single point with electric field gradients, 2 runs (9 atoms, spin-polarised, 800 eV cutoff): 2.5 min (1,029 k-points) and 4.3 min (2,187 k-points) on 16 vCPUs (AMD EPYC).", "r²SCAN single point (9 atoms, 648 k-points, spin-polarised): 55 s on 16 vCPUs (AMD EPYC).", "Together these used 2.1 vCPU-hours."]}}